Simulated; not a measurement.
{"formula": "MgAg14In", "space_group": "Amm2", "property": "electric field gradients and quadrupole couplings", "method": {"name": "r²SCAN", "program": "dft", "known_error": "In our tests on 74 crystals, 83 quadrupole couplings of various elements lay typically 10% from the measured ones, and within 25% four times in five, though small ones can be far off."}, "notes": ["Spin–orbit coupling is left out, which can move the gradients at and beside In. In our tests it moved some heavy elements' by next to nothing, and Bi's in Bi₂Se₃ by over half."], "caution": "Some of these results are doubtful; see the notes after them.", "structure": {"cell": {"a": 9.548, "b": 5.925, "c": 9.982}, "sites": [["Mg", "2a", 0, 0, 0], ["Ag", "2b", 0.5, 0, 0.1568], ["Ag", "2b", 0.5, 0, 0.6561], ["Ag", "4c", 0.2517, 0, 0.8266], ["Ag", "4c", 0.2525, 0, 0.326], ["Ag", "4d", 0, 0.2498, 0.2495], ["Ag", "4e", 0.5, 0.2499, 0.9065], ["Ag", "8f", 0.2526, 0.2474, 0.0769], ["In", "2a", 0, 0, 0.5009]], "relaxed_in": "r²SCAN", "starting_structure": "a calculated one from the Alexandria database"}, "values": {"sites": null}, "ground_state": {"method": "r²SCAN", "program": "dft", "energy_above_hull_meV_per_atom": 16, "magnetic_order": "none"}, "notes_on_the_results": {"notes": ["The gradients are for atoms at rest. Vzz is the tensor's principal value of largest size, in 10²¹ V/m², and η its asymmetry. C_Q is the size of eQVzz/h, for ¹¹⁵In, which has spin 9/2 and Q = +772 mb (Stone, IAEA, INDC(NDS)-0833, 2021). A site's number counts its element's sites in the structure's order. None is given as a value, since a gradient at In didn't settle.", "The gradient at In didn't settle, since its Vzz of about −2.93 changes by 0.84 on a coarser mesh of k-points.", "Vzz at other sites: Mg +0.18, Ag1 −0.60, Ag2 +0.64, Ag3 +1.05, Ag4 −0.73, Ag5 +2.32, Ag6 −0.16, Ag7 +1.53. Vzz at Mg, Ag1, Ag2, Ag3, Ag4, Ag5 and Ag6 is unsure, since it changes much with the k-points.", "At another element's site that isn't called unsure, a coarser mesh of k-points may change the gradient by up to a quarter, or by 0.04 × 10²¹ V/m² where it is small."]}, "run_times": {"this_property": ["r²SCAN single point with electric field gradients, 2 runs (16 atoms): 28 s (336 k-points) and 50 s (847 k-points) on 16 vCPUs (AMD EPYC)."]}}